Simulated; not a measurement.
{"formula": "Cu4AuAl", "space_group": "C2/m", "property": "Bader charges", "method": {"name": "r²SCAN, with Bader's analysis of the density", "program": "our DFT code", "known_error": "In our tests on over 100 crystals, our DFT code's and VASP's mean charges of an element differed by 0.01 e in the median, and by about 0.3 e at most, in perchlorates, where our DFT code's match a calculation with all the electrons."}, "notes": ["Sites are numbered by element in the order of the structure's list, and are given only where an element's atoms differ by 0.05 e or more.", "A Bader charge is not an oxidation state: in a salt it's usually smaller, and in an alloy it also counts how the atoms share the space.", "Our own script averages the atoms' charges, and gives any maximum of the density on a bond between two like atoms of a non-metal or metalloid to those atoms.", "Electrons between the atoms, as in an electride, count as an atom's unless the density has a maximum there.", "The values leave out spin–orbit coupling."], "structure": {"cell": {"a": 8.393, "b": 3.696, "c": 5.298, "beta": 109.02}, "sites": [["Cu", "4i", 0.3256, 0, 0.6573], ["Cu", "4i", 0.3351, 0, 0.1775], ["Au", "2a", 0, 0, 0], ["Al", "2c", 0, 0, 0.5]], "relaxed_in": "r²SCAN", "starting_structure": "a calculated one from the Alexandria database"}, "values": {"mean_charges_e": {"Cu": -0.16, "Au": -1.02, "Al": 1.66}, "charges_of_unlike_sites_e": {"Cu1": -0.22, "Cu2": -0.1}, "mean_basin_volumes_Å3": {"Cu": 12.7, "Au": 19.8, "Al": 7.3}}, "ground_state": {"method": "r²SCAN", "program": "our DFT code", "energy_above_hull_meV_per_atom": 13, "magnetic_order": "none"}, "run_times": {"this_property": ["Our DFT code, r²SCAN single point with Bader charges (6 atoms, 1,280 k-points): 41 s on 4 vCPUs (AMD EPYC)."]}}